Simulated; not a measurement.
{"title": "First ligand exchange, on hydroxylated anatase TiO₂(001), with 4.7 terminal OH per nm²: SiCl₄ binds at O–H and loses Cl as HCl", "sort": "first ligand exchange", "process": "Steps of this sort occur in a precursor's half-cycle of atomic layer deposition. These molecules and this surface are one of many combinations that were calculated for comparison, and need not be a working process.", "equation": "O–H* + SiCl₄ → O–SiCl₃* + HCl", "notation": "A star marks what is bound to the surface.", "surface": "hydroxylated anatase TiO₂(001), with 4.7 terminal OH per nm²", "molecules": ["SiCl₄, silicon tetrachloride", "HCl, hydrogen chloride"], "series": [{"series": "on several surfaces: SiCl₄ binds at X–H and loses Cl as HCl", "what_changes": "the surface", "here": "hydroxylated anatase TiO₂(001), with 4.7 terminal OH per nm²"}, {"series": "on hydroxylated anatase TiO₂(001), with 4.7 terminal OH per nm²: MCl₄ binds at O–H and loses Cl as HCl", "what_changes": "the central atom M", "here": "Si"}, {"series": "on hydroxylated anatase TiO₂(001), with 4.7 terminal OH per nm²: a precursor of Si binds at O–H and loses Cl as HCl", "what_changes": "the rest of the precursor", "here": "SiCl₄"}], "method": {"slab": "The slab was cut from the bulk crystal, with 4 trilayers, of which the lowest 2 are held. Split water has opened every third row of its Ti–O–Ti bridges, at places that were sought with the learned potential PET-MAD and ranked in r²SCAN+rVV10. Its back has the same ending, which is held too. The cell has r²SCAN+rVV10's own lattice constants. The spacing of the opened rows is this cell's, and the slab leaves out the real clean face's reconstruction. One OH in six gives no hydrogen bond. For this record DFT relaxed all but the 63 held atoms of the slab's 126 (Ti₃₆H₁₂O₇₈), in a periodic cell of 11.33 by 11.33 Å at 90° (1.28 nm²) that is 30 Å high.", "dft": "Plane-wave PAW DFT in our DFT code, with a cutoff of 540 eV (around which the plane waves fade out), a 2×2 mesh of k-points shifted from Γ by 0.5 and 0.5 of a step, Gaussian smearing of 0.01 eV and a dipole correction. Each gas is one molecule in a box, at the same cutoff. Structures were converged on r²SCAN+rVV10's own forces, to 0.03 eV/Å unless a doubt says otherwise, by our optimiser, in which a learned potential only chooses the next point. Each energy is then a single point with a search for lower electronic states, magnetic ones included. The values in HSE06-D3(BJ), rev-vdW-DF2, RPBE and ωB97M-V are such single points on r²SCAN+rVV10's structures, and not those methods' own minima or saddles. RPBE has no dispersion term, so can put a state that dispersion binds, as it does a large adsorbed molecule, far too high.", "search": "Paths were searched with the potential PET-MAD (PET-MAD-S 1.6, learned from r²SCAN without spin), with D3(BJ) added. From 16 choices of reacting atoms it relaxed 226 poses with the bonds half made, tried to climb from 40 of them to saddles, and drove the bonds from 20 other starts, and found 18 paths, repeats included. The choices were of these sorts: at an OH bonded to one Ti, with that group's own hydrogen; at an OH bonded to one Ti, with the proton of a neighbour, an OH bonded to one Ti. A second learned potential made 166 further searches for saddles and relaxed 200 poses of the adsorbed gas. The path that is given began as the second potential's proposal. 10 of the lowest paths were then tried in DFT. The record gives one that runs downhill from the gas if there is one, and otherwise the lowest, preferring those without side reactions. Each saddle has a negative curvature in DFT, and was followed down on both sides. A lower path, or another reaction altogether, may exist. Any barrier between the gas and the path's start wasn't searched for in DFT.", "zero_point_terms": "They are harmonic, from the vibrations of 8 atoms at and around the reacting bonds, with all the others held. Each is for r²SCAN+rVV10's own states, and needn't suit a method whose value is between others.", "warnings": "The optimiser's points go through the program's interface for dynamics, which can warn of a trajectory's energy whenever the search jumps to an unrelated structure. A real change of electronic state at a given structure shows against its single point, and is then listed as a doubt."}, "known_errors": ["This sort of step missed our check against measurements. Against 4 measured apparent activation energies, of silanes with silica's OH and of water with Al–CH₃, with zero-point terms added, r²SCAN+rVV10 was off by 0.27 eV on average (31% of their mean size), and too low in 2. On the same structures the error was 0.26 eV (30%) in HSE06-D3(BJ), 0.28 eV (33%) in rev-vdW-DF2, 0.48 eV (56%) in RPBE. Of 5 differences over 0.3 eV between those cases, r²SCAN+rVV10 had the right sign in 3, and was off by 0.45 eV (55%) on average. One reference was measured in supercritical CO₂, and one is our slope through two measured rates. No barrier of a metal precursor, or on a nitride, was checked. As a rough test of energies, one molecule's ligand exchanges in r²SCAN+rVV10 released this share of a whole cycle's measured heat, which includes the film's condensation: 72% for Al₂O₃.", "In 97 random steps of this kind, searched with one potential, a second search with twice the tries found a path more than 0.1 eV lower, or one with no barrier, in 16, where barriers averaged 0.9 eV. Three slower ones hadn't ended, and neither search can find a mechanism that wasn't among its routes.", "On our structures, mostly of non-metals, VASP's single points repeated 133 of r²SCAN+rVV10's barriers to 0.008 eV on average (1% of their mean size), and 159 reaction energies to 0.012 eV (1%). A finer k-mesh moved such values by under 0.01 eV on average (under 1%), and by 0.17 eV at most.", "Energies are electronic ones, extrapolated to no smearing, with no zero-point, thermal or entropy terms and no spin–orbit coupling. They hold for this slab and coverage, and the slab's size wasn't varied for this case."], "doubts": ["Some of these results are doubtful; see the notes after them."], "reacting_bonds": {"site_and_mechanism": "at an OH bonded to one Ti, with that group's own hydrogen", "bonds_to_form": ["H126–Cl128", "Si127–O123"], "bonds_to_break": ["O123–H126", "Si127–Cl128"]}, "outcome": "Two saddles were found on the path.", "values": [{"quantity": "barrier, for a part of the step", "definition": "The energy of saddle 1 less that of the adsorbed complex. It's the path's largest rise from a minimum to a later saddle. The path itself starts 0.09 eV above the latter, and no barrier between those two was calculated.", "eV": {"r²SCAN+rVV10": 0.7, "HSE06-D3(BJ)": 0.79, "rev-vdW-DF2": 0.73, "RPBE": 1.06, "ωB97M-V": 0.68}, "agreement": "The slab's 4 methods with dispersion span 0.11 eV, or 16% of r²SCAN+rVV10's value.", "zero_point_term_to_add_eV": {"r²SCAN+rVV10": 0.03}}, {"quantity": "saddle's energy from the gas, for a part of the step", "definition": "The energy of saddle 1 less that of the reactants apart. It's negative where the saddle lies below the gas's level.", "eV": {"r²SCAN+rVV10": 0.22, "HSE06-D3(BJ)": 0.14, "rev-vdW-DF2": 0.34, "RPBE": 1.3, "ωB97M-V": 0.17}, "agreement": "The slab's 4 methods with dispersion agree on the sign, and span 0.20 eV, or 91% of r²SCAN+rVV10's value. RPBE, without dispersion, has the same sign as r²SCAN+rVV10.", "zero_point_term_to_add_eV": {"r²SCAN+rVV10": 0.04}}, {"quantity": "reverse barrier, for a part of the step", "definition": "The energy of saddle 1 less that of the path's end. It's the largest such rise on the way back from the path's end.", "eV": {"r²SCAN+rVV10": 1.02, "HSE06-D3(BJ)": 1.12, "rev-vdW-DF2": 1.01, "RPBE": 1.29, "ωB97M-V": 1.02}, "agreement": "The slab's 4 methods with dispersion span 0.11 eV, or 11% of r²SCAN+rVV10's value.", "zero_point_term_to_add_eV": {"r²SCAN+rVV10": 0.08}}, {"quantity": "largest rise", "definition": "Each method's own largest rise from one state to a later one, between the reactants and the products, among the states that it calculated. In r²SCAN+rVV10 it's from the adsorbed complex to saddle 1.", "eV": {"r²SCAN+rVV10": 0.7, "HSE06-D3(BJ)": 0.79, "rev-vdW-DF2": 0.73, "RPBE": 1.3, "ωB97M-V": 0.68}, "agreement": "The slab's 4 methods with dispersion span 0.11 eV, or 16% of r²SCAN+rVV10's value.", "zero_point_term_to_add_eV": {"r²SCAN+rVV10": 0.03}}, {"quantity": "adsorption energy", "definition": "The energy of the adsorbed complex less that of the reactants apart. It's negative where the gas binds, before it reacts. Only places near the reacting sites were searched.", "eV": {"r²SCAN+rVV10": -0.48, "HSE06-D3(BJ)": -0.65, "rev-vdW-DF2": -0.39, "RPBE": 0.24, "ωB97M-V": -0.51}, "agreement": "The slab's 4 methods with dispersion agree on the sign, and span 0.26 eV, or 54% of r²SCAN+rVV10's value. RPBE, without dispersion, has the opposite sign to r²SCAN+rVV10.", "zero_point_term_to_add_eV": {"r²SCAN+rVV10": 0.02}}, {"quantity": "reaction energy", "definition": "The energy of the products apart less that of the reactants apart. It's negative where the step releases energy. The surface after was relaxed from this path's end, and may not be in its lowest form.", "eV": {"r²SCAN+rVV10": -0.43, "HSE06-D3(BJ)": -0.6, "rev-vdW-DF2": -0.36, "RPBE": 0.05, "ωB97M-V": -0.55}, "agreement": "The slab's 4 methods with dispersion agree on the sign, and span 0.24 eV, or 56% of r²SCAN+rVV10's value. RPBE, without dispersion, has the opposite sign to r²SCAN+rVV10.", "zero_point_term_to_add_eV": {"r²SCAN+rVV10": -0.09}}, {"quantity": "reaction energy to the lowest product found", "definition": "The same equation's energy, to the lowest product of a separate search over sites and conformers, which a learned potential proposed and DFT relaxed. No path to that product was calculated. This case's series take this value. Its route or site, before it relaxed: with the Si set on two O of the face's, in a search over the places beside its anchor. In it O116 is bonded to Si127 and Ti105; Si127 is bonded to O116, Cl129, Cl130 and Cl131.", "eV": {"r²SCAN+rVV10": -0.52, "HSE06-D3(BJ)": -0.67, "rev-vdW-DF2": -0.44, "RPBE": 0.01, "ωB97M-V": -0.61}, "agreement": "The slab's 4 methods with dispersion agree on the sign, and span 0.23 eV, or 44% of r²SCAN+rVV10's value."}, {"quantity": "reaction energy before anything leaves", "definition": "The energy of the path's end less that of the reactants apart.", "eV": {"r²SCAN+rVV10": -0.8, "HSE06-D3(BJ)": -0.97, "rev-vdW-DF2": -0.67, "RPBE": 0.01, "ωB97M-V": -0.85}, "agreement": "The slab's 4 methods with dispersion agree on the sign, and span 0.30 eV, or 37% of r²SCAN+rVV10's value.", "zero_point_term_to_add_eV": {"r²SCAN+rVV10": -0.04}}, {"quantity": "desorption energy of what leaves", "definition": "The energy of the products apart less that of the path's end. It includes the surface's relaxation afterwards, and no barrier to it was searched for.", "eV": {"r²SCAN+rVV10": 0.37, "HSE06-D3(BJ)": 0.37, "rev-vdW-DF2": 0.32, "RPBE": 0.04, "ωB97M-V": 0.3}, "agreement": "The slab's 4 methods with dispersion agree on the sign, and span 0.07 eV, or 19% of r²SCAN+rVV10's value. RPBE, without dispersion, has the same sign as r²SCAN+rVV10.", "zero_point_term_to_add_eV": {"r²SCAN+rVV10": -0.05}}], "notes": ["Where two minima follow each other on the path, the saddle between them wasn't located. They can differ in conformation or in bonding.", "No rate is given, since the barrier or the vibrations that were calculated don't support one."], "states": {"about": "All of these are r²SCAN+rVV10's, unless a key names another method. An atom's number is its place in the cell, and a bonded neighbour is any atom within about 1.3 times the sum of the covalent radii, which at a saddle can be a mere contact. Energies count from the surface before the step, with any arriving gas far away. An imaginary wavenumber is from DFT's curvature along a direction that the optimiser's model gave, so its size is a lower limit. Stiff vibrations are the harmonic ones above 1300 cm⁻¹, of the atoms around the reacting bonds alone. A slab's gap and edges are those of the whole thin slab at its k-points, surface states and underside included, so they aren't the material's own. Those points omit Γ, so they can overstate even the slab's gap, and serve only to compare states. Where a molecule has no bound empty level, its LUMO is a state of its box. The dipole is the whole cell's, and is positive where its positive end is on top.", "in_order": [{"state": "the surface before the step", "is": "a minimum", "lengths_Å": {"O123–H126": 0.96}, "stiff_vibrations_per_cm": [3816], "bonded_neighbours_Å": {"O123": "H126 0.96, Ti106 1.85", "H126": "O123 0.96"}, "bader_charges_e": {"O123": -1.17, "H126": 0.61}, "gap_eV": {"r²SCAN+rVV10": 3.1, "HSE06-D3(BJ)": 4.25}, "band_edges_from_the_vacuum_eV": {"r²SCAN+rVV10": {"highest_filled": -8.0, "lowest_empty": -4.9}, "HSE06-D3(BJ)": {"highest_filled": -8.79, "lowest_empty": -4.54}}, "dipole_e_Å": 0.01}, {"state": "the arriving gas", "is": "a molecule of SiCl₄", "lengths_Å": {"Si127–Cl128": 2.02}, "bonded_neighbours_Å": {"Si127": "Cl130 2.02, Cl129 2.02, Cl131 2.02, Cl128 2.02", "Cl128": "Si127 2.02"}, "bader_charges_e": {"Si127": 3.03, "Cl128": -0.76}, "homo_lumo_gap_eV": {"r²SCAN+rVV10": 7.08, "HSE06-D3(BJ)": 7.89}}, {"state": "the adsorbed complex", "is": "a minimum off the path, the lowest that was found with the gas whole, which may lie at another site", "energy_eV": -0.48, "lengths_Å": {"Si127–Cl128": 2.02, "Cl129–H126": 2.41, "Cl130–Ti100": 3.68}, "stiff_vibrations_per_cm": [3714], "bonded_neighbours_Å": {"Ti100": "O113 1.80, O109 1.85, O83 1.91, O91 1.92, O94 1.92", "H126": "O123 0.97", "Si127": "Cl131 2.02, Cl130 2.02, Cl128 2.02, Cl129 2.04", "Cl128": "Si127 2.02", "Cl129": "Si127 2.04", "Cl130": "Si127 2.02"}, "bader_charges_e": {"Ti100": 2.32, "H126": 0.61, "Si127": 3.03, "Cl128": -0.75, "Cl129": -0.75, "Cl130": -0.75, "sum over the atoms from the gas": 0.02}, "gap_eV": {"r²SCAN+rVV10": 3.1, "HSE06-D3(BJ)": 4.25}, "dipole_e_Å": 0.1}, {"state": "the path's start", "is": "a minimum", "energy_eV": -0.39, "lengths_Å": {"H126–Cl128": 3.21, "Si127–O123": 3.46, "O123–H126": 0.98, "Si127–Cl128": 2.03}}, {"state": "saddle 1", "is": "a saddle", "energy_eV": 0.22, "lengths_Å": {"H126–Cl128": 2.75, "Si127–O123": 2.15, "O123–H126": 0.98, "Si127–Cl128": 2.09}, "angles_deg": {"O123–H126–Cl128": 80, "Si127–Cl128–H126": 63, "H126–O123–Si127": 105, "Cl128–Si127–O123": 81}, "imaginary_wavenumber_per_cm": 119, "stiff_vibrations_per_cm": [3369], "bonded_neighbours_Å": {"O123": "H126 0.98, Ti106 1.90, Si127 2.15", "H126": "O123 0.98", "Si127": "Cl131 2.05, Cl129 2.06, Cl130 2.08, Cl128 2.09, O123 2.15", "Cl128": "Si127 2.09"}, "bader_charges_e": {"O123": -1.26, "H126": 0.62, "Si127": 3.02, "Cl128": -0.75}, "gap_eV": {"r²SCAN+rVV10": 2.21, "HSE06-D3(BJ)": 3.21}, "dipole_e_Å": -0.49}, {"state": "intermediate 1", "is": "a minimum", "energy_eV": 0.16, "lengths_Å": {"H126–Cl128": 2.78, "Si127–O123": 1.81, "O123–H126": 1.0, "Si127–Cl128": 2.15}, "other_bonds_since_the_reactants": "Ti106–Cl129 formed"}, {"state": "intermediate 2", "is": "a minimum", "energy_eV": -0.34, "lengths_Å": {"H126–Cl128": 1.88, "Si127–O123": 1.67, "O123–H126": 1.04, "Si127–Cl128": 3.45}}, {"state": "saddle 2", "is": "a saddle", "energy_eV": -0.26, "lengths_Å": {"H126–Cl128": 1.5, "Si127–O123": 1.65, "O123–H126": 1.3, "Si127–Cl128": 3.38}, "angles_deg": {"O123–H126–Cl128": 166, "Si127–Cl128–H126": 35, "H126–O123–Si127": 102, "Cl128–Si127–O123": 55}, "imaginary_wavenumber_per_cm": 508, "bonded_neighbours_Å": {"O123": "Si127 1.65, Ti106 1.99", "H126": "Cl128 1.50", "Si127": "O123 1.65, Cl129 2.02, Cl131 2.02, Cl130 2.02", "Cl128": "H126 1.50"}, "bader_charges_e": {"O123": -1.45, "H126": 0.51, "Si127": 3.11, "Cl128": -0.56}, "gap_eV": {"r²SCAN+rVV10": 2.93, "HSE06-D3(BJ)": 3.95}, "dipole_e_Å": -0.31}, {"state": "the path's end", "is": "a minimum", "energy_eV": -0.8, "lengths_Å": {"H126–Cl128": 1.3, "Si127–O123": 1.62, "O123–H126": 5.05, "Si127–Cl128": 5.73}, "stiff_vibrations_per_cm": [2615], "bonded_neighbours_Å": {"O123": "Si127 1.62, Ti106 1.87", "H126": "Cl128 1.30", "Si127": "O123 1.62, Cl131 2.02, Cl129 2.02, Cl130 2.03", "Cl128": "H126 1.30"}, "bader_charges_e": {"O123": -1.45, "H126": 0.37, "Si127": 3.12, "Cl128": -0.38}, "gap_eV": {"r²SCAN+rVV10": 2.97, "HSE06-D3(BJ)": 4.03}, "dipole_e_Å": -0.25}, {"state": "the surface after the step", "is": "a minimum", "lengths_Å": {"Si127–O123": 1.62}, "bonded_neighbours_Å": {"O123": "Si127 1.62, Ti106 1.88", "Si127": "O123 1.62, Cl131 2.02, Cl129 2.03, Cl130 2.03"}, "bader_charges_e": {"O123": -1.45, "Si127": 3.12}, "gap_eV": {"r²SCAN+rVV10": 3.08, "HSE06-D3(BJ)": 4.19}, "band_edges_from_the_vacuum_eV": {"r²SCAN+rVV10": {"highest_filled": -8.09, "lowest_empty": -5.01}, "HSE06-D3(BJ)": {"highest_filled": -8.85, "lowest_empty": -4.66}}, "dipole_e_Å": -0.07}, {"state": "the leaving gas", "is": "a molecule of HCl", "lengths_Å": {"H126–Cl128": 1.28}, "stiff_vibrations_per_cm": [2969], "bonded_neighbours_Å": {"H126": "Cl128 1.28", "Cl128": "H126 1.28"}, "bader_charges_e": {"H126": 0.29, "Cl128": -0.29}, "homo_lumo_gap_eV": {"r²SCAN+rVV10": 7.77, "HSE06-D3(BJ)": 8.29}}]}, "structures": {"about": "Positions in Å of the reacting groups and the atoms that hold them, with the vacuum along +z. The slab is periodic in its plane, so two bonded atoms may be printed a cell apart. The minima and saddles are r²SCAN+rVV10's.", "the path's start": "Ti106 11.32 1.37 15.45; O123 10.91 2.54 16.81; H126 9.95 2.56 17.03; Si127 11.17 1.10 19.95; Cl128 10.80 3.08 20.08; Cl129 12.92 0.79 18.97; Cl130 11.31 0.32 21.81; Cl131 9.64 0.19 18.97", "saddle 1": "Ti106 11.32 1.41 15.54; O123 10.63 2.29 17.08; H126 9.66 2.46 17.00; Si127 10.92 1.81 19.15; Cl128 10.17 3.74 19.38; Cl129 12.86 1.55 18.49; Cl130 11.27 1.45 21.18; Cl131 9.54 0.33 18.81", "saddle 2": "Ti106 11.30 1.46 15.54; O123 11.24 2.03 17.45; H126 10.44 2.94 17.93; Si127 11.89 1.38 18.82; Cl128 9.76 4.00 18.74; Cl129 13.12 -0.18 18.44; Cl130 12.97 2.82 19.74; Cl131 10.39 0.73 20.00", "the path's end": "Ti106 11.32 1.39 15.49; O123 11.34 2.30 17.13; H126 6.49 2.76 18.47; Si127 11.39 1.73 18.65; Cl128 5.99 3.49 19.42; Cl129 12.98 0.50 18.90; Cl130 11.58 3.32 19.90; Cl131 9.69 0.73 19.08"}, "notes_on_the_results": {"doubts": ["Si127–Cl128 parted between intermediate 1 and intermediate 2, where no saddle was located, so the saddles given are those of other parts of the step.", "Another proposed path, which might be lower, came to nothing in DFT. It reacted in another way first."]}, "run_times": ["search for the step's paths with the learned potential PET-MAD and D3(BJ) (131 atoms): 9,159 s on 16 vCPUs (Intel Xeon).", "first guesses at the step's saddles with the learned potential PET-MAD and D3(BJ) (131 atoms): 700 s on 16 vCPUs (AMD EPYC).", "searches for saddles and their ends with a learned potential, and not DFT, 3 runs (131 atoms): 39 to 787 s each on one shared H100.", "turning groups about their bonds, with no energies: 4 s on 4 vCPUs (Intel Xeon).", "relaxations with a learned potential, and not DFT, 2 runs (129 to 131 atoms): 30 to 32 s each on one shared H100.", "checks of the proposed structures with the learned potential PET-MAD and D3(BJ), 2 runs (131 atoms): 71 to 426 s each on 8 vCPUs (AMD EPYC, Intel Xeon).", "r²SCAN+rVV10 relaxation in our DFT code, with the learned potential PET-MAD choosing the steps, 14 runs (126 to 131 atoms): 88 to 555 s each on 16 vCPUs (AMD EPYC, Intel Xeon).", "r²SCAN+rVV10 single point in our DFT code, with a search for lower electronic states, 20 runs (126 to 131 atoms): 220 to 1,575 s each on 16 vCPUs (AMD EPYC, Intel Xeon, Intel Xeon 6975P-C).", "r²SCAN+rVV10 relaxation of a molecule in our DFT code, with the learned potential PET-MAD choosing the steps, 2 runs (2 to 5 atoms): 17 to 19 s each on 8 vCPUs (AMD EPYC, Intel Xeon).", "r²SCAN+rVV10 single point of a molecule in our DFT code, with a search for lower electronic states, 2 runs (2 to 5 atoms): 19 to 20 s each on 8 vCPUs (AMD EPYC, AMD EPYC 9755).", "r²SCAN+rVV10 search for saddles and their ends in our DFT code, with the learned potential PET-MAD choosing the steps (131 atoms): 12,280 s on 16 vCPUs (Intel Xeon).", "search for the lowest product with the learned potential PET-MAD and D3(BJ) (131 atoms): 636 s on 16 vCPUs (AMD EPYC).", "relaxations with the learned potential PET-MAD and D3(BJ) (129 atoms): 181 s on 16 vCPUs (Intel Xeon).", "rev-vdW-DF2 single point in our DFT code, with a search for lower electronic states, 2 runs (126 to 129 atoms): 188 to 289 s each on 16 vCPUs (AMD EPYC, Intel Xeon).", "RPBE single point in our DFT code, with a search for lower electronic states, 2 runs (126 to 129 atoms): 149 to 258 s each on 16 vCPUs (AMD EPYC, Intel Xeon).", "HSE06-D3(BJ) single point in our DFT code, with a search for lower electronic states (129 atoms): 35 s on one H100.", "ωB97M-V single point in our DFT code, with a search for lower electronic states, 2 runs (126 to 129 atoms): 94 to 135 s each on one H100.", "rev-vdW-DF2 single point of a molecule in our DFT code, with a search for lower electronic states, 2 runs (2 to 5 atoms): 16 to 33 s each on 8 vCPUs (AMD EPYC, Intel Xeon).", "RPBE single point of a molecule in our DFT code, with a search for lower electronic states, 2 runs (2 to 5 atoms): 9 to 17 s each on 8 vCPUs (AMD EPYC, Intel Xeon).", "HSE06-D3(BJ) single point of a molecule in our DFT code, with a search for lower electronic states, 2 runs (2 to 5 atoms): 19 to 35 s each on 8 vCPUs (AMD EPYC, Intel Xeon).", "ωB97M-V single point of a molecule in our DFT code, with a search for lower electronic states, 2 runs (2 to 5 atoms): 65 to 86 s each on 8 vCPUs (AMD EPYC, Intel Xeon).", "HSE06-D3(BJ) single point in our DFT code, with a search for lower electronic states (126 atoms): 33 s on one H200.", "rev-vdW-DF2 single points on 5 structures in our DFT code, with a search for lower electronic states (131 atoms): 1,205 s on 16 vCPUs (Intel Xeon).", "RPBE single points on 5 structures in our DFT code, with a search for lower electronic states (131 atoms): 1,269 s on 16 vCPUs (Intel Xeon).", "HSE06-D3(BJ) single points on 5 structures in our DFT code, with a search for lower electronic states (131 atoms): 168 s on one H100.", "ωB97M-V single points on 5 structures in our DFT code, with a search for lower electronic states (131 atoms): 525 s on one H100.", "r²SCAN+rVV10 force constants by finite differences in our DFT code, 6 runs (126 to 131 atoms): 823 to 2,241 s each on 16 vCPUs (AMD EPYC, Intel Xeon).", "r²SCAN+rVV10 force constants by finite differences in our DFT code, 2 runs (2 to 5 atoms): 69 to 76 s each on 8 vCPUs (AMD EPYC, Intel Xeon)."]}